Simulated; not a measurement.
{"formula": "NH4V(NH3)O(PO4)", "space_group": "P2_1", "property": "electric field gradients and quadrupole couplings", "method": {"name": "r²SCAN+U+rVV10 (U = 1 eV on V)", "program": "dft", "known_error": "In our tests on 74 crystals, none a known magnet or with a U, 83 quadrupole couplings lay typically 10% from the measured ones, but small ones can be far off, and in four salts with nearly degenerate d orbitals Fe's Mössbauer splittings were mostly 1.6 to 3 times too large."}, "notes": ["The gradients are for atoms at rest. Vzz is the tensor's principal value of largest size. A coupling is the size of eQVzz/h, for the isotope's tabulated quadrupole moment Q (Stone, IAEA, INDC(NDS)-0833, 2021). A site's number counts its element's sites in the structure's order.", "The gradients are those of the magnetic state, whose order, uneven filling of the orbitals or slight distortion can give a site a gradient or an asymmetry that the structure's symmetry forbids. Where it makes a site's atoms differ, the largest is given. An NQR line leaves out the hyperfine field of that order, which would split it.", "Our tests had no ²H, and no ¹⁴N in a molecule. Where water or a CH₃, NH₃ or NH₄ group turns, a measured coupling is an average, and can be far smaller.", "The remaining notes are on the crystal's structure and ground state.", "r²SCAN+U+rVV10 can choose the wrong magnetic order, or give one to a crystal that really has none.", "A U can give moments to a compound with one d electron that really has none, as it does the metal SrVO₃, and VO₂, whose ions really pair."], "caution": "Some of these results are doubtful; see the notes after them.", "structure": {"cell": {"a": 6.727, "b": 4.869, "c": 8.317, "beta": 90.19}, "sites": [["V", "2a", 0.1472, 0, 0.3364], ["P", "2a", 0.1293, 0.0453, 0.7242], ["O", "2a", 0.0323, 0.7182, 0.1894], ["O", "2a", 0.0782, 0.7394, 0.7258], ["O", "2a", 0.1214, 0.1679, 0.5499], ["O", "2a", 0.3282, 0.1426, 0.245], ["O", "2a", 0.3334, 0.0849, 0.7991], ["N", "2a", 0.3333, 0.5652, 0.9837], ["N", "2a", 0.3351, 0.6898, 0.4396], ["H", "2a", 0.2052, 0.5927, 0.0502], ["H", "2a", 0.2608, 0.5191, 0.4774], ["H", "2a", 0.3479, 0.7272, 0.9057], ["H", "2a", 0.3243, 0.3865, 0.9163], ["H", "2a", 0.437, 0.6328, 0.3546], ["H", "2a", 0.4134, 0.7566, 0.5371], ["H", "2a", 0.4522, 0.5568, 0.0611]], "relaxed_in": "r²SCAN+U+rVV10 (U = 1 eV on V)", "starting_structure": "a measured one from the Crystallography Open Database"}, "values": {"sites": {"V": {"Vzz_1e21_V_per_m2": 7.56, "asymmetry": 0.06, "Vzz_axis": "towards a neighbouring O", "isotope": "51V", "quadrupole_coupling_size_MHz": 9.51, "highest_NQR_line_MHz": 2.04}, "P": {"Vzz_1e21_V_per_m2": 2.36, "asymmetry": 0.96}, "O1": {"Vzz_1e21_V_per_m2": 8.43, "asymmetry": 0.68, "isotope": "17O", "quadrupole_coupling_size_MHz": 5.22, "highest_NQR_line_MHz": 1.46}, "O2": {"Vzz_1e21_V_per_m2": 9.47, "asymmetry": 0.14, "isotope": "17O", "quadrupole_coupling_size_MHz": 5.86, "highest_NQR_line_MHz": 1.75}, "O3": {"Vzz_1e21_V_per_m2": 8.57, "asymmetry": 0.42, "isotope": "17O", "quadrupole_coupling_size_MHz": 5.3, "highest_NQR_line_MHz": 1.54}, "O4": {"Vzz_1e21_V_per_m2": -1.79, "asymmetry": 0.35, "isotope": "17O", "quadrupole_coupling_size_MHz": 1.11, "highest_NQR_line_MHz": 0.325}, "O5": {"Vzz_1e21_V_per_m2": 8.04, "asymmetry": 0.1, "isotope": "17O", "quadrupole_coupling_size_MHz": 4.97, "highest_NQR_line_MHz": 1.49}, "N1": {"Vzz_1e21_V_per_m2": 0.59, "asymmetry": 1.0, "isotope": "14N", "quadrupole_coupling_size_MHz": 0.291, "highest_NQR_line_MHz": 0.291}, "N2": {"Vzz_1e21_V_per_m2": -4.89, "asymmetry": 0.19, "isotope": "14N", "quadrupole_coupling_size_MHz": 2.41, "highest_NQR_line_MHz": 1.93}, "H1": {"Vzz_1e21_V_per_m2": 2.65, "asymmetry": 0.0, "isotope": "2H", "quadrupole_coupling_size_MHz": 0.183, "highest_NQR_line_MHz": 0.137}, "H2": {"Vzz_1e21_V_per_m2": 3.29, "asymmetry": 0.07, "isotope": "2H", "quadrupole_coupling_size_MHz": 0.227, "highest_NQR_line_MHz": 0.174}, "H3": {"Vzz_1e21_V_per_m2": 2.95, "asymmetry": 0.03, "isotope": "2H", "quadrupole_coupling_size_MHz": 0.204, "highest_NQR_line_MHz": 0.155}, "H4": {"Vzz_1e21_V_per_m2": 2.55, "asymmetry": 0.04, "isotope": "2H", "quadrupole_coupling_size_MHz": 0.176, "highest_NQR_line_MHz": 0.134}, "H5": {"Vzz_1e21_V_per_m2": 3.12, "asymmetry": 0.05, "isotope": "2H", "quadrupole_coupling_size_MHz": 0.215, "highest_NQR_line_MHz": 0.164}, "H6": {"Vzz_1e21_V_per_m2": 3.5, "asymmetry": 0.07, "isotope": "2H", "quadrupole_coupling_size_MHz": 0.242, "highest_NQR_line_MHz": 0.185}, "H7": {"Vzz_1e21_V_per_m2": 2.92, "asymmetry": 0.02, "isotope": "2H", "quadrupole_coupling_size_MHz": 0.202, "highest_NQR_line_MHz": 0.152}}}, "ground_state": {"method": "r²SCAN+U+rVV10", "program": "dft", "energy_above_hull_meV_per_atom": 0, "magnetic_order": "ferromagnetic", "kind_of_order_is_decided_in_this_method": false}, "notes_on_the_results": {"notes": ["Among the atoms of V, Vzz lies along 2 different directions.", "By Löwdin's projections, V's d orbitals hold 3.25 electrons, and dxy + dx²−y² − (dxz + dyz)/2 − dz² is +0.30, with z along the axis of Vzz. These counts move charge from anions to cations, so they compare only between sites with like neighbours, and to about 0.03 electron. A positive imbalance makes Vzz more positive, but uneven p orbitals, which aren't counted, often outweigh it.", "Where the asymmetry is near 1, Vzz's sign and axis say little.", "The remaining notes are on the crystal's structure and ground state.", "The magnetic order is undecided, since the lowest states are too close to rank with confidence.", "The electrons with a U may settle in several states, and this is the lowest that a search found in this cell."]}, "run_times": {"this_property": ["r²SCAN+U+rVV10 single point with electric field gradients (32 atoms, 168 k-points, spin-polarised): 46 s on 16 vCPUs (AMD EPYC).", "r²SCAN+U+rVV10 single point (32 atoms, 168 k-points, spin-polarised): 68 s on 16 vCPUs (AMD EPYC).", "Together these used 30 vCPU-minutes."]}}